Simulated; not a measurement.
{"formula": "Sr2InUS6", "space_group": "R3", "property": "refractive index and optical absorption", "method": {"name": "r²SCAN+rVV10 by independent particles, moved to HSE06's gap, without excitons, local fields, phonons or spin–orbit coupling", "program": "dft", "known_error": "We have no test on magnets, and in our tests on 54 other crystals with direct gaps over 1.2 eV, it missed the refractive index measured below the gap by 3% on average."}, "notes": ["Spin–orbit coupling, which is left out, splits a partly filled f shell, and may change the gap and this spectrum markedly.", "The onsets share the error of HSE06's gap. We have no test on such magnets, and in our tests on four magnetic dioxides of actinides HSE06 missed the measured gap by 0.3 eV on average.", "The remaining notes are on the crystal's structure and ground state.", "A partly filled 5f shell has several states in r²SCAN, and a calculation can end in one that is up to 0.1 eV per atom above the lowest, with another gap and another ranking of the magnetic orders.", "The ground state's moments on uranium are the spins alone, without the orbital moments that spin–orbit coupling brings. The real moments on uranium, and their order, may be quite different, or they may vanish.", "r²SCAN puts the filled 5f levels of uranium too high and the empty ones too low, so the real gap may be much wider than r²SCAN's.", "With spin–orbit coupling a gap in r²SCAN+rVV10 is usually too narrow, so it needn't be nearer the real one than the gap without.", "r²SCAN+rVV10 can choose the wrong magnetic order, or give one to a crystal that really has none."], "caution": "Some of these results are doubtful; see the notes after them.", "structure": {"cell": {"a": 7.115, "c": 17.4}, "sites": [["Sr", "3a", 0, 0, 0], ["Sr", "3a", 0, 0, 0.494], ["In", "3a", 0, 0, 0.2235], ["U", "3a", 0, 0, 0.7203], ["S", "9b", 0.0781, 0.7336, 0.2974], ["S", "9b", 0.0807, 0.3414, 0.7986]], "relaxed_in": "r²SCAN+rVV10", "starting_structure": "a calculated one from the Alexandria database"}, "values": {"refractive_index_at_long_wavelengths": 2.42, "electronic_permittivity": 5.85, "refractive_index_at_589_nm": 2.58, "refractive_index_at_589_nm_by_polarisation": {"across c": 2.59, "along c": 2.57}, "birefringence_at_long_wavelengths": 0.022, "birefringence_at_589_nm": 0.021, "abbe_number": null, "onset_of_direct_absorption_at_1_per_μm_eV": 2.95, "onset_above_band_gap_eV": 0.55, "onset_of_direct_absorption_at_10_per_μm_eV": 3.45, "direct_absorption_at_589_nm_per_μm": 0, "efficiency_of_an_ideal_solar_cell_0.5_μm_thick_by_direct_absorption_percent": 4.3}, "ground_state": {"method": "r²SCAN+rVV10", "program": "dft", "energy_above_hull_meV_per_atom": 51, "magnetic_order": "antiferromagnetic"}, "notes_on_the_results": {"notes": ["Every transition is moved up by 1.25 eV, which makes the least direct gap 2.41 eV, as in HSE06. That is also its band gap, to within 0.02 eV.", "The transition across r²SCAN+rVV10's least direct gap is forbidden or nearly so: its Kane energy 2|p|²/m is under 0.01 eV. The first transition at that point whose mean Kane energy is 1 eV or more lies 2.07 eV higher.", "Direct absorption that is under 1 per μm, but can still matter in a thick piece, begins at the least direct gap of 2.41 eV.", "The polarisations' onsets lie close together: their spread, from where one reaches 1 per μm to where all do, is 0.04 eV.", "Up to 9 eV, the mean ε₂, smoothed by 0.1 eV, has peaks of 6.6 at 3.8 eV, 6.9 at 6.3 eV and 7.2 at 7.5 eV.", "The mean index rises by 0.1548 from 656 to 486 nm, for an Abbe number of 10.2, which doesn't count, since the crystal absorbs at or near those wavelengths.", "Sunlight (AM1.5G) offers 7.5 mA/cm² above the band gap of 2.40 eV, of which a film 500 nm thick on a mirror, with no reflection at its front, absorbs 2.3. With only the radiative loss of a perfect absorber with that gap, a film's efficiency would be 4.3%. That is as uncertain as the absorption near the edge.", "The shift exceeds the gap that it corrects, so the strength of the absorption near the edge is uncertain. Where that absorption is strong, the index is uncertain too, even at long wavelengths. In a magnet one shift for all transitions is crude, and those within an ion's own shell, which colour many such crystals, are missing. With uranium, spin–orbit coupling could lower the edge by anything from almost nothing to about 1.2 eV, and no value from this spectrum is corrected for that. If p, d or f levels of uranium form a band edge, spin–orbit coupling mixes them, which can brighten a weak or forbidden transition, though not one that parity forbids. r²SCAN+rVV10 misplaces the f levels of uranium, so the transitions from or to them are unreliable."]}, "run_times": {"this_property": ["HSE06 single point with band energies (20 atoms, 16 k-points, bands at 3 k-points, spin-polarised): 5.0 min on 16 vCPUs (Intel Xeon).", "HSE06 single point with band energies (20 atoms, 16 k-points, bands at 3 k-points, spin-polarised): 3.2 min on 32 vCPUs (Intel Xeon).", "PBEsol+U single point, 2 runs (20 atoms, 4 k-points, spin-polarised): 16 to 21 s each on 4 vCPUs (Intel Xeon).", "PBEsol+U search for the lowest filling of the orbitals (20 atoms, 4 k-points, spin-polarised, light settings): 18 s on 4 vCPUs (Intel Xeon).", "r²SCAN+rVV10 single point with independent-particle optics, 2 runs (20 atoms, 81 k-points, spin-polarised): 80 s (1 k-point for the optics, 74 empty bands) and 33 min (137 empty bands, k·p interpolation between the k-points) on 16 vCPUs (Intel Xeon).", "Together these used 12 vCPU-hours."]}}